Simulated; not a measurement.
{"formula": "FeSb2O4", "space_group": "P4_2/mbc", "property": "relaxed structure and ground state", "method": {"name": "r²SCAN+D3", "program": "dft", "in_general": "The crystal is relaxed with density functional theory in a plane-wave PAW code, using r²SCAN+D3, with spin. That is r²SCAN, a meta-GGA functional, with the D3(BJ) correction for dispersion forces. DFT starts from a learned potential's guess (PET-MAD or PET-OMat) where that lies near the starting structure, and from the starting structure too where the guess goes far. A few collinear magnetic orders are tried wherever a moment survives, and the relaxation keeps the starting symmetry unless such an order lowers it. All this is at 0 K, for perfectly ordered crystals, without zero-point energy, spin–orbit coupling or a Hubbard U. D3 adds an attraction between pairs of atoms, whose strength goes by their elements and their numbers of neighbours. It is used with Becke–Johnson damping and without its three-body term. D4 has one, but its pair terms differ too, since they depend on charges and have other fitted numbers. In the binding between layers, chains or molecules, that difference outweighed the triples in about half of 38 crystals that we compared. For some elements the pairs' strength can change abruptly with the number of neighbours, which put steps of up to 75 meV per atom in the energies of their measured crystals as we scaled the cells. Such steps turned up with Cr, Mn, Fe, Co, Ni, Ge, Mo, Tc, Ru, Pd, In, Sn, W, Re, Tl and Pb, though seldom with some of them."}, "notes": ["The dispersion term of r²SCAN+D3 can change abruptly with an atom's number of neighbours. As we scaled measured crystals' cells, this put steps of up to 43 meV per atom in the energies of some with Fe. We didn't check this crystal or its elements' references for such a step. One could make its cell and energy wrong."], "caution": "Some of these results are doubtful; see the notes after them.", "values": {"volume_Å3_per_atom": 15.44, "density_g_per_cm3": 5.58, "formation_energy_eV_per_atom": -1.395, "band_gap_eV": 0.14, "least_direct_gap_eV": 0.14, "magnetic_order": "antiferromagnetic", "net_spin_moment_μB_per_formula_unit": 0.0, "largest_atomic_spin_moment_μB": 3.41}, "structure": {"cell": {"a": 8.594, "c": 5.854}, "sites": [["Fe", "4d", 0, 0.5, 0.25], ["Sb", "8h", 0.1643, 0.1739, 0], ["O", "8g", 0.1776, 0.6776, 0.25], ["O", "8h", 0.1402, 0.3995, 0]], "relaxed_in": "r²SCAN+D3", "starting_structure": "a measured one from the Crystallography Open Database", "before_relaxation": {"space_group": "P4_2/mbc", "cell": {"a": 8.59, "c": 5.913}, "sites": [["Fe", "4d", 0, 0.5, 0.25], ["Sb", "8h", 0.1659, 0.1764, 0], ["O", "8g", 0.1794, 0.6794, 0.25], ["O", "8h", 0.1412, 0.3982, 0]]}}, "measured": ["Measured at an unlisted temperature: a = 8.590 Å and c = 5.913 Å (Tschermaks Mineralogische und Petrographische Mitteilungen 22, 236, 1975; COD 9009583). The relaxed volume is 0.9% smaller. In the measured cell, the relaxed fractional coordinates put every atom within 0.03 Å of its measured place."], "notes_on_the_results": {"notes": ["Relaxed FeSb₂O₄: space group P4_2/mbc, 28 atoms in the primitive cell, 15.44 Å³ per atom, 5.58 g/cm³", "Neighbours: Fe has 6 O (4 at 2.08 and 2 at 2.16 Å) [FeO₆ octahedron, angles 83 to 97°]. Sb has 3 O (1 at 1.95 and 2 at 2.00 Å) [SbO₃ trigonal pyramid]. O1 has 2 Sb at 2.00 Å and 1 Fe at 2.16 Å. O2 has 1 Sb at 1.95 Å and 2 Fe at 2.08 Å. The shortest Fe–Fe distance is 2.93 Å, Fe–Sb 3.46 Å and Sb–Sb 3.53 Å.", "Formation energy: −1.395 eV per atom, from ferromagnetic bcc Fe (space group Im-3m), rhombohedral Sb (space group R-3m) and O₂ molecules.", "D3's coefficients for Fe aren't steady in this crystal. As its lengths go from 85% to 102%, their change moves D3's energy by 11.0 meV per atom, by the program s-dftd3. In our tests of HSE06+D3, crystals in which it moved by over 8 meV per atom typically came out 2% larger in volume than in r²SCAN+rVV10, and others 3% smaller. So this cell and its energy may be false.", "Magnetism: undecided, since the runs disagree on how the lowest states rank. One has a net moment of 2.0 μB per formula unit, and the results here are for another, which is antiferromagnetic, with no net moment. Spins are opposed in all of the Fe–Fe pairs at 2.93 Å. The spins form alternating (001) layers, 2.9 Å apart. The moments within atomic spheres, whose radii are about 0.4 of each atom's shortest bond and so grow with it, are Fe ±3.41 μB.", "This is the lowest state found from 11 collinear starts. On the structure to which parallel spins first relaxed, rougher runs with fewer k-points give the states these energies in meV per Fe, by the share of Fe–Fe pairs that are opposed: half at 2.92 Å and half at 5.96 Å, −5.1; none at 2.92 Å and all at 5.96 Å, −0.1; parallel, 0; none at 2.92 Å and half at 5.96 Å, +4.5; this order (all at 2.92 Å and none at 5.96 Å), +11.8. With each relaxed and with the full k-points, this state lies 17.1 meV per Fe below parallel spins. The order that is lowest in the list was relaxed too, and ended clearly higher. The list leaves out further states, from +15.9 up.", "This order ends lower than in the list, after a relaxation that strains the crystal by up to 2.0% and shifts atoms by up to 0.09 Å.", "Band gap (r²SCAN+D3): 0.14 eV, direct, at Γ."], "on_the_method": {"caveats": ["D3's coefficients for Fe aren't steady in this crystal. As its lengths go from 85% to 102%, their change moves D3's energy by 11.0 meV per atom, by the program s-dftd3. In our tests of HSE06+D3, crystals in which it moved by over 8 meV per atom typically came out 2% larger in volume than in r²SCAN+rVV10, and others 3% smaller. So this cell and its energy may be false.", "D3's coefficients change steeply with this crystal's size, which may have given it a false cell, energy, modulus or magnetic order."]}}, "run_times": {"this_calculation": ["The learned potential PET-OMat, first guess at the structure, which DFT may not use (28 atoms): 13 s on 4 vCPUs (AMD EPYC).", "r²SCAN+D3 single point, 2 runs (28 atoms): 10 s (54 k-points, light settings) and 37 s (24 k-points, spin-polarised) on 4 vCPUs (AMD EPYC).", "r²SCAN+D3 single point, 6 runs (spin-polarised): from 11 s (28 atoms, 54 k-points, light settings) to 36 s (28 atoms, 90 k-points) on 16 vCPUs, summing to 2.5 min.", "r²SCAN+D3 relaxation (28 atoms, 90 k-points, spin-polarised, 9 steps): 4.3 min on 16 vCPUs (Intel Xeon).", "r²SCAN+D3 relaxation, 2 runs (28 atoms, spin-polarised, 8 steps): 18 min (175 k-points) and 21 min (250 k-points) on 32 vCPUs.", "r²SCAN+D3 single point, 9 runs (spin-polarised): from 19 s (28 atoms, 54 k-points, light settings) to 98 s (56 atoms, 32 k-points, light settings) on 16 vCPUs, summing to 7.1 min.", "r²SCAN+D3 single point (28 atoms, 48 k-points, spin-polarised, light settings): 38 s on 4 vCPUs (AMD EPYC).", "r²SCAN+D3 relaxation, with its SCF unconverged, 2 runs (28 atoms, spin-polarised): 6.4 min (250 k-points, 1 step) and 12 min (175 k-points, 2 steps) on 16 vCPUs.", "r²SCAN+D3 relaxation, 3 runs (spin-polarised): from 95 s (28 atoms, 175 k-points, 7 steps) to 9.6 min (56 atoms, 64 k-points, 13 steps) on 16 vCPUs, summing to 14 min.", "r²SCAN+D3 single point with band energies, 2 runs (28 atoms, 90 k-points, spin-polarised): 35 s (bands at 4 k-points) and 46 s (bands at 60 k-points) on 16 vCPUs.", "s-dftd3, D3 dispersion energies at several volumes (28 atoms): 2 s on 4 vCPUs (AMD EPYC).", "Together these used 34 vCPU-hours."]}}